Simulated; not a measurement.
{"material": "amorphous Si₆₃La₃₇ oxide", "nominal_atomic_percent": {"La": 13.14, "O": 64.48, "Si": 22.38}, "how_its_cells_were_made": "The learned potential PET-MAD-S 1.6 cooled 6 melts of about 101 atoms (starting temperature 3700 to 4200 K) at 81 to 93 K/ps, with its pressure corrected to DFT's, to 45% of their starting temperature, and then to 300 K in a few ps. VASP, in r²SCAN+rVV10 without spin, then relaxed each glass's atoms and volume at 0 K. Springs kept the hot anions from pairing. So fast a quench leaves more disorder than a real glass has, and the composition may really crystallise or unmix.", "cell": "Number 6 of 6. One cell's values scatter about the glass's.", "atoms_in_the_cell": {"La": 14, "O": 67, "Si": 23}, "structure": {"method": "A learned potential's quench, last relaxed in r²SCAN+rVV10 by our DFT code.", "cubic_cell_side_angstrom": 11.354, "positions_angstrom": {"La": [[3.68, 2.77, 4.22], [2.44, 6.35, 1.33], [0.35, 4.5, 4.02], [7.89, 3.82, 4.01], [8.73, 4.48, 7.63], [3.85, 8.55, 7.35], [7.77, 10.97, 9.87], [6.71, 1.26, 1.49], [8.97, 8.24, 2.63], [5.65, 4.87, 9.96], [11.16, 9.62, 6.1], [5.97, 8.38, 4.69], [3.83, 0.71, 9.99], [9.95, 7.6, 10.0]], "O": [[10.18, 7.87, 4.85], [0.99, 10.2, 3.65], [7.84, 6.83, 4.45], [2.82, 0.94, 5.5], [4.71, 6.97, 9.39], [8.9, 6.91, 0.58], [2.12, 8.07, 8.71], [11.14, 9.67, 8.31], [7.78, 9.78, 4.18], [3.65, 9.94, 3.59], [8.46, 1.66, 10.93], [8.79, 7.08, 6.97], [11.01, 3.12, 8.35], [9.26, 11.33, 5.69], [7.66, 10.1, 0.97], [4.56, 5.47, 1.05], [1.04, 4.51, 1.54], [9.64, 5.18, 5.43], [5.31, 10.42, 5.92], [4.47, 9.64, 9.41], [2.08, 9.22, 5.7], [2.31, 2.16, 7.84], [2.8, 5.24, 3.56], [2.26, 7.78, 3.44], [1.36, 3.09, 5.54], [0.33, 0.31, 1.54], [5.61, 1.96, 5.95], [5.95, 8.4, 11.22], [1.22, 6.19, 5.3], [1.0, 4.29, 10.34], [0.36, 0.94, 6.82], [0.28, 0.72, 9.49], [2.87, 0.07, 1.43], [6.48, 8.16, 2.4], [5.62, 3.75, 3.06], [5.14, 10.28, 1.54], [6.53, 3.4, 8.22], [7.14, 5.32, 1.75], [5.93, 3.37, 0.47], [5.85, 0.54, 10.77], [8.67, 2.55, 6.15], [9.6, 5.28, 2.54], [10.99, 8.99, 1.75], [4.18, 3.88, 6.89], [8.86, 4.38, 11.28], [3.91, 7.07, 5.35], [10.76, 2.71, 0.41], [3.24, 8.22, 11.21], [10.01, 10.09, 10.52], [6.23, 7.85, 7.05], [7.76, 1.12, 3.79], [1.88, 2.19, 0.33], [7.5, 6.14, 8.88], [0.84, 7.36, 10.96], [10.7, 5.62, 8.69], [1.81, 2.12, 2.94], [8.06, 8.72, 8.88], [1.4, 9.97, 10.41], [4.73, 1.02, 2.99], [4.66, 0.62, 7.98], [1.88, 4.7, 8.0], [6.62, 4.44, 5.89], [9.89, 10.81, 3.26], [3.83, 3.46, 9.49], [8.56, 2.76, 1.93], [9.46, 1.01, 8.11], [7.18, 0.43, 7.26]], "Si": [[7.48, 7.51, 7.96], [3.07, 3.59, 8.08], [11.24, 10.39, 2.42], [2.61, 6.51, 4.59], [5.58, 0.44, 6.7], [4.64, 8.3, 10.29], [9.15, 2.82, 0.43], [6.33, 9.21, 1.21], [9.14, 6.75, 5.39], [8.57, 11.17, 4.16], [11.34, 10.47, 9.73], [4.07, 11.03, 2.46], [5.78, 3.41, 6.79], [0.82, 3.46, 0.35], [8.69, 5.43, 1.2], [1.74, 1.74, 6.33], [1.69, 1.2, 1.65], [8.57, 1.07, 6.72], [0.49, 4.52, 8.82], [5.72, 4.49, 1.63], [1.86, 8.38, 10.25], [2.26, 9.3, 4.11], [11.02, 1.49, 8.22]]}}, "density": {"method": "The volume that VASP's r²SCAN+rVV10 gave after the learned potential's quench.", "known_error": "It was 4% from the measured density (root mean square) in 45 oxide glasses and dense films.", "g_per_cm3": 4.16}, "thermal_conductivity": {"method": "Calculated by the harmonic theory of Allen and Feldman, in r²SCAN+rVV10 without spin, by our plane-wave PAW DFT code. That relaxed the cell's atoms again at its volume, to 0.003 eV/Å, and found its force constants by perturbation theory, at 500 eV and Γ. They were interpolated to 4×4×4 wavevectors, with the long-ranged forces of the Born charges. A mode's diffusivity sums its couplings to the others by the heat flux, and we gave that sum's delta function a Gaussian's standard deviation of 1.2 meV, which is four spacings of the lower half of the modes. The modes have Bose–Einstein statistics, and the structure is frozen at every temperature. Anharmonicity, the long free paths of sound waves, any electrons' heat and a film's interfaces are left out.", "known_error": "It usually reads low, and it failed its check on films. For about 55 bulk oxide glasses at room temperature, it gave a median 0.8 of the measured value, and 0.65 to 1.1 for eight in ten. About a quarter of those were measured as diffusivities, which we multiplied by our own heat capacities. For 19 oxide and nitride films the median was 0.8 too, but that range was 0.5 to 1.6, and it predicted the changes between one laboratory's films no better than assuming none. In–Zn and In–Ga–Zn oxides read 0.45 to 0.75, and no oxide of Hf or Zr could be checked. Other temperatures are nearly unchecked, and the cold values can be much lower still, as Si₃N₄'s was at 100 K.", "at_300_k_w_per_m_k": 0.61, "along_x_y_and_z_at_300_k_w_per_m_k": [0.711, 0.533, 0.587], "by_temperature_w_per_m_k": {"100 K": 0.345, "150 K": 0.449, "200 K": 0.521, "250 K": 0.572, "300 K": 0.61, "400 K": 0.663, "500 K": 0.697, "600 K": 0.719}}, "dielectric_response": {"method": "Perturbation theory in r²SCAN+rVV10 by our DFT code, on a shifted 2×2×2 mesh, with the ions' part from the harmonic modes at Γ. One soft mode can dominate that part in a cell.", "known_error": "These weren't themselves checked against measurements. In 356 oxide cells both constants were a median 2% above those of a method in VASP, whose static constant erred by about 25% against measured oxides. That one was 1.6 to 1.8 times too high for five of nine films with much La or Zr, and only 0.4 to 0.6 of the four highest measured constants, those of Nb₂O₅, SrTa₂O₆, LaLuO₃ and a bismuth borate.", "electronic_dielectric_constant": 3.03, "static_dielectric_constant": 11.0, "mean_born_charges_e": {"La": 3.99, "O": -1.94, "Si": 3.22}}, "run_times": ["r²SCAN+rVV10 relaxation, perturbation theory with a field and Allen–Feldman sums in our DFT code (104 atoms): 544 s on 16 vCPUs (AMD EPYC)."]}